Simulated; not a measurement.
{"formula": "Rb4NaF6", "space_group": "R-3c", "property": "plasma frequency and Fermi velocity", "method": {"name": "r²SCAN", "program": "The DFT code and BoltzTraP2 26.3.1", "known_error": "In our tests on 28 metals, its plasma frequencies missed the measured ones by 13% in the median and were mostly too high, most of all in the magnets Fe and FeSn, at 1.7 and 2.6 times the measured."}, "notes": ["BoltzTraP2 interpolated the bands from 144 irreducible k-points. The sums over the Fermi surface are at 300 K, without spin–orbit coupling. The plasma frequency is Drude's, unscreened. All electrons are taken to have one mean free path λ, which isn't calculated. Correlations that make electrons heavier are left out.", "These are the figures of the magnetic order that is given, and can change much with that order.", "The remaining notes are on the crystal's structure and ground state.", "r²SCAN can give a metal moments that are too large, or that the real one lacks, and can choose the wrong order."], "caution": "The crystal's structure or ground state is in some doubt; see the notes after the results.", "values": {"plasma_frequency_eV": 0.3, "rms_fermi_velocity_1e5_m_per_s": 0.24, "resistivity_times_mean_free_path_1e-16_ohm_m2": 146, "lowest_plasma_frequency_eV": 0.28, "highest_plasma_frequency_eV": 0.34, "resistivity_times_mean_free_path_along_best_axis_1e-16_ohm_m2": 116, "resistivity_times_mean_free_path_along_worst_axis_1e-16_ohm_m2": 169, "spin_polarisation_of_current_percent": -100}, "structure": {"cell": {"a": 10.479, "c": 13.529}, "sites": [["Rb", "6a", 0, 0, 0.25], ["Rb", "18e", 0.3702, 0, 0.25], ["Na", "6b", 0, 0, 0], ["F", "36f", 0.0201, 0.1862, 0.3991]], "relaxed_in": "r²SCAN", "starting_structure": "a calculated one from the Alexandria database"}, "ground_state": {"method": "r²SCAN", "program": "dft", "energy_above_hull_meV_per_atom": 46, "magnetic_order": "ferromagnetic", "kind_of_order_is_decided_in_this_method": false}, "notes_on_the_results": {"notes": ["The plasma frequency is 0.28 eV in the ab plane and 0.34 along c, with a root mean square of 0.30.", "The resistivity times λ is 169 × 10⁻¹⁶ Ω m² in the ab plane and 116 along c, with a harmonic mean of 146.", "The mean plasma frequency is 0.00 eV for the majority spin and 0.30 eV for the minority spin, which add in squares. In these sums the two spins have 0.00 and 1.22 states per eV and atom. With one relaxation time, the current's spin polarisation is 100%, in favour of the minority spin.", "The remaining notes are on the crystal's structure and ground state.", "The magnetic order is undecided, since the lowest states are too close to rank with confidence.", "The ground state's Fermi level lies less than 0.1 eV below a gap of about 6.8 eV, with 2 holes between them for every 22 atoms. The crystal's carriers and moments are those of holes in its anions' p bands. A functional without exact exchange spreads such holes too far, and so can a hybrid on the same symmetric structure. A real crystal would probably trap them, on single anions or in bonds between two, and not be a magnetic metal."]}, "run_times": {"this_property": ["r²SCAN single point with band energies, 5 runs (22 atoms, 256 k-points, spin-polarised): from 32 s (bands at 58 k-points) to 3.0 min (bands at 320 k-points) on 16 vCPUs (Intel Xeon), summing to 7.2 min.", "BoltzTraP2, band interpolation and Boltzmann transport, 3 runs (22 atoms): from 4 s (23 bands, 58 irreducible k-points) to 6 s (24 bands, 144 irreducible k-points) on 4 vCPUs (AMD EPYC), summing to 15 s.", "Together these used 1.9 vCPU-hours."]}}